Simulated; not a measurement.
{"formula": "Na2Mn2(C2O4)(SO3)2·2H2O", "space_group": "C2/c", "property": "magnetocrystalline anisotropy and orbital moments", "method": {"name": "r²SCAN with spin–orbit coupling, in the projected form, by second variation, without the spins' canting", "program": "dft", "known_error": "On insulators with first-row d³ or high-spin d⁵ ions in our tests, it missed the measured anisotropy by up to 0.35 meV per magnetic atom. On eight of those in the DFT code, second variation missed by up to 0.13 meV, which was half of that crystal's measured value, and gave the wrong sign for one with a tiny anisotropy. r²SCAN has no unique form for spins that can tilt. On 60 random magnets with small cells, in the DFT code but with older PAW data and coarser k-meshes, the spin–orbit part in its multicollinear form, which we trust less, differed from the projected form's by a median of 21%, and had the other sign for 6."}, "notes": ["These values belong to the calculated collinear order, which may well not be the real one, and another order would have others.", "The anisotropy is for 0 K, and includes the dipolar energy.", "An element's sites are numbered as they come in the structure.", "The remaining notes are on the crystal's structure and ground state.", "In our tests on oxides of divalent Mn or Ni, the gap in r²SCAN with a U was mostly too narrow, by up to 1.8 eV.", "r²SCAN+U+rVV10 can choose the wrong magnetic order, or give one to a crystal that really has none."], "caution": "Some of these results are doubtful; see the notes after them.", "values": {"anisotropy_constant_MJ_per_m3": 0.029, "anisotropy_energy_meV_per_magnetic_atom": 0.025, "easy_axis": "[0.20 −0.83 1]", "hard_axis": "[−0.33 1 0.21]", "direction_is_clear_of_the_known_error": false}, "structure": {"cell": {"a": 17.078, "b": 6.262, "c": 11.387, "beta": 114.94}, "sites": [["Na", "8f", 0.0882, 0.178, 0.0984], ["Mn", "8f", 0.1852, 0.3951, 0.8632], ["H", "8f", 0.0758, 0.2384, 0.528], ["H", "8f", 0.0943, 0.163, 0.4132], ["C", "8f", 0.0007, 0.3653, 0.8186], ["S", "8f", 0.2417, 0.1295, 0.3588], ["O", "8f", 0.0574, 0.1339, 0.4579], ["O", "8f", 0.0714, 0.3622, 0.676], ["O", "8f", 0.0732, 0.3647, 0.9131], ["O", "8f", 0.159, 0.2588, 0.3328], ["O", "8f", 0.227, 0.9482, 0.7237], ["O", "8f", 0.2309, 0.074, 0.9286]], "relaxed_in": "r²SCAN+U+rVV10 (U = 1.7 eV on Mn)", "starting_structure": "a measured one from the Crystallography Open Database"}, "ground_state": {"method": "r²SCAN+U+rVV10", "program": "dft", "energy_above_hull_meV_per_atom": 94, "magnetic_order": "antiferromagnetic"}, "notes_on_the_results": {"notes": ["In the calculated order, spins are parallel out to 3.48 Å, and opposed in half of the Mn–Mn pairs at 5.11 Å and in all at 5.34 Å. The real crystal's pattern can be another.", "Spin–orbit coupling is added to the collinear state by second variation. In r²SCAN the spin moments within atomic spheres are Mn ±4.23, O6 ±0.04 μB. This calculation leaves out the U, so its moments and gap differ from the ground state's. Without spin–orbit coupling, and on a rough k-mesh, the gap is about 2.0 eV.", "The easiest direction comes out as [0.20 −0.83 1]. Spins along [0.54 1 0.40] cost 0.0251 meV per magnetic atom more, and along [−0.33 1 0.21], the hardest, 0.0457. The barrier between the first two is K = 0.0292 MJ/m³. K is less than semilocal functionals usually miss by in an insulator, so which direction is easier isn't settled. The order has less symmetry than the crystal, and this is for the domain whose spins are reversed by the shortest step along [110] and kept by that along [1 −1 0].", "In meV per magnetic atom, the energy along [0.54 1 0.40] less that along [0.20 −0.83 1] is made of +0.0014 from spin–orbit coupling in second variation and +0.0237 from the dipolar fields between the atoms (without a sample's shape). Half the change in each element's spin–orbit energy is Na +0.0000, Mn +0.0029, H +0.0000, C −0.0002, S +0.0001, O −0.0013. That splits what two elements cause together equally between them, and would add up to the first part if second order were exact.", "Orbital moments projected on orthogonalised (Löwdin) atomic orbitals are all under 0.002 μB.", "The dipolar part is summed over the spin density of the run without spin–orbit coupling. It leaves out each atom's field on itself, taking an atom to be all the points that lie nearest to it. With touching spheres as the atoms, it would be +0.0240 meV per magnetic atom, in place of +0.0237.", "In its projected form, r²SCAN sees the spin density only along the direction that is being tested, so a tilt of the spins away from that direction has no exchange field. Symmetry lets the spins cant when they lie along some of these directions. The projected form leaves out the energy of that canting, which can exceed the whole anisotropy, and reverse its sign. Second variation in the multicollinear form, which includes canting but can also give an ion a false anisotropy, above all one of spin ½, would make the whole energy along [0.54 1 0.40] less that along [0.20 −0.83 1] +0.0240 meV per magnetic atom, in place of +0.0251.", "The finest k-mesh has 96 points, with a smearing of 0.05 eV. The directions are compared by their free energies at that smearing. The PAW data and the cutoff, of 594 eV, are the defaults of the DFT code."]}, "run_times": {"this_property": ["r²SCAN single point (96 atoms, 12 k-points, spin-polarised): 22 s on 16 vCPUs (Intel Xeon).", "NumPy and SciPy, dipolar sum over the spin density: 37 s on 16 vCPUs (Intel Xeon).", "r²SCAN single point with force-theorem magnetic anisotropy, continued from the converged state, 3 runs (96 atoms, 12 k-points, spin-polarised): from 2.3 min to 11 min (96-point k-mesh for the non-self-consistent bands) on 16 vCPUs (Intel Xeon), summing to 22 min.", "Together these used 6.2 vCPU-hours."]}}